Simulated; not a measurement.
{"formula": "OsAs2", "space_group": "Pnnm", "property": "relaxed structure and ground state", "method": {"name": "AM05", "program": "VASP 6.6.1", "in_general": "The crystal is relaxed with density functional theory in VASP, a plane-wave PAW code, using AM05, a GGA functional, with spin. DFT starts from a learned potential's guess (PET-MAD or PET-OMat) where that lies near the starting structure, and from the starting structure too where the guess goes far. A few collinear magnetic orders are tried wherever a moment survives, and the relaxation keeps the starting symmetry unless such an order lowers it. All this is at 0 K, for perfectly ordered crystals, without zero-point energy, spin–orbit coupling, a Hubbard U or long-range dispersion forces. VASP gives the energies, forces and stresses, and our own optimiser moves the atoms and the cell, with the stress corrected for the finite cutoff."}, "structure": {"cell": {"a": 5.414, "b": 6.177, "c": 2.998}, "sites": [["Os", "2a", 0, 0, 0], ["As", "4g", 0.1702, 0.365, 0]], "relaxed_in": "AM05", "starting_structure": "a measured one from the Crystallography Open Database", "before_relaxation": {"space_group": "Pnnm", "cell": {"a": 5.412, "b": 6.19, "c": 3.013}, "sites": [["Os", "2a", 0, 0, 0], ["As", "4g", 0.1701, 0.3671, 0]]}}, "values": {"volume_Å3_per_atom": 16.71, "density_g_per_cm3": 11.26, "formation_energy_eV_per_atom": -0.234, "band_gap_eV": 0.67, "least_direct_gap_eV": 0.92, "magnetic_order": "none"}, "measured": ["Measured at an unlisted temperature: a = 5.412 Å, b = 6.190 Å and c = 3.013 Å (Acta Chemica Scandinavica A 31, 253, 1977; COD 9009917). The relaxed volume is 0.7% smaller. In the measured cell, the relaxed fractional coordinates put every atom within 0.02 Å of its measured place."], "notes_on_the_results": {"notes": ["Relaxed OsAs₂: space group Pnnm, 6 atoms in the primitive cell, 16.71 Å³ per atom, 11.26 g/cm³", "Neighbours: Os has 6 As (2 at 2.44 and 4 at 2.48 Å) and 2 Os at 3.00 Å [OsAs₆ octahedron, angles 75 to 105°]. As has 3 Os (1 at 2.44 and 2 at 2.48 Å) and 1 As at 2.49 Å.", "Formation energy: −0.234 eV per atom, from hcp Os (space group P6_3/mmc) and grey As (space group R-3m).", "Magnetism: no moments survive from a start with parallel spins.", "Band gap (AM05): 0.67 eV, indirect, from a point near k = (0, 0.39, 0.19) to a point near k = (0, 0, 0.22). The least direct gap is 0.92 eV, at a point near k = (0.02, 0.26, 0.23). Here k is in the reciprocal axes of the conventional cell."]}, "run_times": {"this_calculation": ["The learned potential PET-MAD, first guess at the structure, which DFT may not use (6 atoms): 12 s on 4 vCPUs (AMD EPYC).", "VASP, AM05 single point, 3 runs (6 atoms): from 17 s (54 k-points, spin-polarised, light settings) to 33 s (256 k-points) on 16 vCPUs, summing to 74 s.", "The learned potential PET-OMat, finite-difference Hessian to precondition DFT's relaxation (6 atoms): 9 s on 4 vCPUs (AMD EPYC).", "VASP, AM05 relaxation (6 atoms, 108 k-points, 5 steps): 1.9 min on 16 vCPUs (AMD EPYC).", "VASP, AM05 single point with band energies (6 atoms, 200 k-points, bands at 305 k-points): 86 s on 16 vCPUs (Intel Xeon).", "Together these used 74 vCPU-minutes."]}}